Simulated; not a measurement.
{"formula": "CeCu2Si2", "space_group": "I4/mmm", "property": "the elastic constants, and the bulk, shear and Young's moduli", "method": {"name": "small strains, starting from the crystal as relaxed in optB86b-vdW", "program": "VASP 6.6.1", "run_in": "optB86b-vdW", "as_run": ["VASP strained the relaxed crystal, in optB86b-vdW."], "in_general": "The cell is strained slightly along each independent direction, its atoms are relaxed, and the elastic constants are read from the stresses, in the ground state's own method and magnetic order. The moduli are Hill's means for a dense polycrystal at 0 K. They say how a perfect crystal gives at first, and nothing of when it yields or breaks. Our DFT code, VASP or ABINIT gives the forces and stresses, and our own scripts fit the constants to them. Outside our DFT code they also relax the atoms, and they correct VASP's stress for its cutoff."}, "notes": ["VASP strained the relaxed crystal, in optB86b-vdW."], "structure": {"cell": {"a": 4.073, "c": 9.772}, "sites": [["Ce", "2a", 0, 0, 0], ["Cu", "4d", 0, 0.5, 0.25], ["Si", "4e", 0, 0, 0.3791]], "relaxed_in": "optB86b-vdW", "starting_structure": "a measured one from the Crystallography Open Database"}, "values": {"bulk_modulus_in_GPa": 119, "shear_modulus_in_GPa": 76, "Young's_modulus_in_GPa": 187}, "notes_on_the_results": {"notes": ["Elastic constants in GPa (atoms relaxed under strains of about 2%, x along a and y in the plane of a and b): C₁₁ = 214, C₁₂ = 53.1, C₁₃ = 84.6, C₃₃ = 194, C₄₄ = 92.1, C₆₆ = 68.6.", "A polycrystal, by Hill's mean: bulk modulus 119 GPa, shear modulus 75.6 GPa, Young's modulus 187 GPa, Poisson's ratio 0.24."]}, "run_times": {"this_calculation": ["The learned potential PET-OMat, finite-difference Hessian to precondition DFT's relaxation, 5 runs (10 atoms): 8 to 10 s each on 4 vCPUs (Intel Xeon), summing to 44 s.", "VASP, optB86b-vdW relaxation in a fixed cell for the elastic constants, 5 runs (10 atoms, 1,176 k-points, spin-polarised): from 11 min (2 steps) to 95 min (3 steps) on 16 vCPUs, summing to 4.1 h.", "Together these used 66 vCPU-hours."]}}